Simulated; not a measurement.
{"formula": "Ca4Te3", "space_group": "R-3m", "property": "relaxed structure and formation energy", "method": {"name": "r²SCAN+rVV10", "program": "dft", "known_error": "On layered crystals in our tests, it missed measured formation enthalpies by 0.08 eV per atom and volumes by 1.9% on average. Its competing phases and elements may have used any of our builds. Put on one zero, their energies agreed within 0.13 meV per atom in nine of ten, but about one magnetic run in fifty ended in another state."}, "notes": ["A learned potential took the relaxation's first steps, and DFT finished it. No distortion of lower symmetry was looked for, except any that an order of spins or orbitals brings, so the crystal may be unstable against one.", "The values with spin–orbit coupling rest on a further run, with no atom moved. All the others leave it out.", "The hull is built from a list of measured and predicted phases of these elements, in the same method. Most of those were relaxed by a learned potential and then loosely by DFT, which in a few left the potential's cell as it was.", "The states at the Fermi level are averaged over about 0.1 eV.", "A label such as Ca1 counts that element's sites, in the structure's order.", "The formation energy is relative to fcc Ca and trigonal Te.", "Our list of phases has no other structure of this formula, so none was compared."], "caution": "Some of these results are doubtful; see the notes after them.", "structure": {"cell": {"a": 4.407, "c": 43.092}, "sites": [["Ca", "6c", 0, 0, 0.1297], ["Ca", "6c", 0, 0, 0.3763], ["Te", "3a", 0, 0, 0], ["Te", "6c", 0, 0, 0.2469]], "relaxed_in": "r²SCAN+rVV10", "before_relaxation": {"source": "a calculated one from the Alexandria database", "space_group": "R-3m", "cell": {"a": 4.437, "c": 43.24}, "sites": [["Ca", "6c", 0, 0, 0.1301], ["Ca", "6c", 0, 0, 0.3764], ["Te", "3a", 0, 0, 0], ["Te", "6c", 0, 0, 0.2464]]}}, "values": {"formation_energy_eV_per_atom": -1.582, "energy_above_hull_meV_per_atom": 70, "cohesive_energy_eV_per_atom": 3.92, "band_gap_eV": 0.0, "states_at_fermi_level_per_eV_per_atom": 0.14, "unenhanced_sommerfeld_coefficient_mJ_per_K2_per_mol_of_atoms": 0.33, "density_g_per_cm3": 3.73, "volume_Å3_per_atom": 34.51, "magnetic_order": "none", "formation_energy_with_spin_orbit_eV_per_atom": -1.574, "band_gap_with_spin_orbit_eV": 0.0, "states_at_fermi_level_with_spin_orbit_per_eV_per_atom": 0.14, "dimensions_of_bonding": 2, "is_polar": false, "nearest_neighbours_Å": {"Ca–Te": 3.15}, "neighbours": {"Ca1": "3 Te at 3.16 Å [CaTe₃, with angles of 89°]", "Ca2": "6 Te (3 at 3.15 and 3 at 3.16 Å) [CaTe₆ octahedron]", "Te1": "6 Ca at 3.15 Å", "Te2": "6 Ca at 3.16 Å"}, "lowest_mixture_of_other_formulas": [{"formula": "CaTe", "space_group": "Fm-3m", "share_of_atoms": 0.857, "formation_energy_eV_per_atom": -1.927, "structure_is_from": "the Materials Project"}, {"formula": "Ca", "share_of_atoms": 0.143}], "energy_above_that_mixture_meV_per_atom": 70}, "notes_on_the_results": {"notes": ["Through its 3 Te, Ca1 shares edges with 3 Ca, and corners with 9 Ca (Ca–Te–Ca 89 to 180°). Through its 6 Te, Ca2 shares edges with 12 Ca, and corners with 6 Ca (Ca–Te–Ca 180°).", "The strongest bonds, judged by their lengths, form layers, and the shortest contact between those is Ca–Ca at 4.07 Å.", "No moments survive from a start with parallel spins.", "It has no gap, as the valence and conduction bands overlap, by at least 0.23 eV.", "With spin–orbit coupling it has no gap, as the valence and conduction bands overlap by at least 0.24 eV. Without it there is none, as they overlap by at least 0.23 eV. The two overlaps come from different k-points, so a change in them needn't all be the coupling's.", "The Ca–Ca contact of 4.07 Å isn't counted as a bond, but is at most 5% longer than the bonds in Ca metal, so the crystal's bonding may well be three-dimensional after all."]}, "run_times": {"relaxation_and_ground_state": ["The learned potential PET-MAD, first guess at the structure, which DFT may not use (7 atoms): 12 s on 4 vCPUs (AMD EPYC).", "r²SCAN+rVV10 single point, 3 runs (7 atoms): from 6 s (64 k-points, light settings) to 13 s (49 k-points, spin-polarised) on 4 vCPUs (AMD EPYC), summing to 29 s.", "r²SCAN+rVV10 relaxation (7 atoms, 100 k-points, 5 steps): 15 s on 4 vCPUs (AMD EPYC).", "r²SCAN+rVV10 relaxation, 2 runs (7 atoms, 3 steps): 8 s (169 k-points) and 11 s (432 k-points) on 16 vCPUs (AMD EPYC).", "r²SCAN+rVV10 single point with band energies, 2 runs (7 atoms, 196 k-points): 13 s (bands at 111 k-points) and 14 s (bands at 339 k-points) on 16 vCPUs (AMD EPYC).", "r²SCAN+rVV10 single point with band energies (7 atoms, 196 k-points, bands at 13 k-points): 10 s on 4 vCPUs (AMD EPYC).", "r²SCAN+rVV10 single point with density of states (7 atoms, 100 k-points, 800-point k-mesh for the density of states): 9 s on 16 vCPUs (AMD EPYC).", "r²SCAN+rVV10+SOC single point with density of states (7 atoms, 100 k-points, 800-point k-mesh for the density of states): 65 s on 16 vCPUs (AMD EPYC).", "r²SCAN+rVV10+SOC single point with band energies (7 atoms, 100 k-points, bands at 11 k-points): 8 s on 16 vCPUs (AMD EPYC).", "Together these used 39 vCPU-minutes."]}}